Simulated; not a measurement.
{"material": "amorphous Hf₀.₅Si₀.₅O₁.₂₂N₀.₅₂ on GaN", "family": "amorphous insulators on GaN and silicon carbide", "design": {"channel": "GaN", "host": "Hf", "guest": "Si", "share": 0.5, "nitrogen": 0.3}, "what": "one cell of amorphous Hf₀.₅Si₀.₅O₁.₂₂N₀.₅₂", "formula": "Hf21N22O51Si21", "method": "Quenched from the melt with the learned potential PET-MAD, which also gave the vibrations, and relaxed with its cell in r²SCAN (our DFT code). The gap with vibrations is from one snapshot, so its difference from the gap at rest is noisy. A gap is at Γ. It passes over one filled level for every 20 anions, and up to as many empty ones that are spread over fewer than ten atoms. The optical permittivity is from r²SCAN in VASP.", "check_against_measurements": {"summary": "Barriers for holes were compared with 18 photoemission values from three groups, mostly of simple oxides on GaN. A change of insulator within one group's values was 0.63 eV off, against 1.03 eV for predicting no change, but among the metal oxides alone it was hardly better than predicting no change. Barriers for electrons failed the same check (1.6 eV off, no better than no change), and oxynitrides, the interface's own dipole and the other properties are unchecked.", "properties": {"barrier for holes": {"bar": "missed, with an error in a change of 0.63 eV, where 0.5 was allowed and predicting no change gives 1.03", "least_change_taken_as_resolved": "0.65 eV"}}, "failed": {"barrier for electrons": "an error in a change of 1.63 eV, against a bar of 0.50 and 1.60 for predicting no change"}}, "known_limit": "Against 12 measured cases on GaN and SiC, ten of this method's conduction edges were within about 0.8 eV, as often high as low. MgO's was about 3 eV too low, and that of an oxide of Al and Ti 1.5 eV too high. So a change in the barrier for electrons between insulators was no better than predicting none.", "caveats": ["By our own rule, a cell is partly crystallised if its cations' strongest Bragg peak is over half a perfect crystal's. Glassy ones have 0.15 to 0.4 of it, and some lie between.", "The hybrid's gaps of these glasses can miss those of real films by about 2 eV either way. Silica's is 9.9 eV against a measured 8.9 (Afanas'ev and Stesmans, 2000), and MgO's barriers on GaN are 2.3 eV for holes and 0.1 for electrons, against a measured 1.2 and 2.8 (Supardan and colleagues, 2019)."], "quench_ps": 13.8, "partly_crystallised": false, "density_g_cm3": 5.724, "optical_permittivity_zz": 3.509, "gap_ev": {"r2scan": 3.88, "hse06": 4.786, "dielectric_dependent_pbe0": 5.827, "dielectric_dependent_pbe0_with_vibrations": 5.437}, "cations": {"Hf": {"anions_around": 5.81, "median_bond_angstrom": 2.112}, "Si": {"anions_around": 4.0, "median_bond_angstrom": 1.65}}, "largest_force_left_ev_angstrom": 0.035, "structure_from_learned_potential": {"lattice_angstrom": [[11.648, 0.0, 0.0], [0.0, 11.648, 0.0], [0.0, 0.0, 11.648]], "sites_fractional": [["Hf", 0.7132, 0.2464, 0.8806], ["O", 0.3324, 0.1091, 0.414], ["O", 0.788, 0.173, 0.2852], ["O", 0.407, 0.2536, 0.8483], ["N", 0.2541, 0.6775, 0.683], ["O", 0.2504, 0.9342, 0.0764], ["Hf", 0.5408, 0.7739, 0.3112], ["Hf", 0.9554, 0.4306, 0.9093], ["N", 0.0908, 0.6617, 0.256], ["Si", 0.9901, 0.9865, 0.2977], ["N", 0.2022, 0.135, 0.7186], ["O", 0.0427, 0.3451, 0.6027], ["Si", 0.4499, 0.138, 0.9147], ["Si", 0.3581, 0.5716, 0.686], ["O", 0.0942, 0.4255, 0.0466], ["O", 0.7219, 0.5879, 0.9113], ["O", 0.6788, 0.931, 0.0791], ["Si", 0.916, 0.0681, 0.0637], ["O", 0.4599, 0.313, 0.4335], ["O", 0.6399, 0.6434, 0.6634], ["Si", 0.6896, 0.468, 0.9793], ["Hf", 0.109, 0.5974, 0.0898], ["N", 0.7136, 0.4632, 0.3194], ["O", 0.3345, 0.7192, 0.3197], ["Hf", 0.8968, 0.3966, 0.6547], ["Hf", 0.4932, 0.3715, 0.7643], ["O", 0.1438, 0.5455, 0.4631], ["N", 0.9316, 0.5313, 0.7615], ["O", 0.0178, 0.7442, 0.791], ["N", 0.4296, 0.1575, 0.6105], ["O", 0.1963, 0.1316, 0.164], ["N", 0.514, 0.6009, 0.2648], ["O", 0.2538, 0.295, 0.5047], ["O", 0.9279, 0.5588, 0.3881], ["Si", 0.3359, 0.074, 0.6914], ["Si", 0.0517, 0.6252, 0.392], ["O", 0.7109, 0.6839, 0.2149], ["N", 0.2925, 0.6106, 0.1271], ["O", 0.1713, 0.8995, 0.8601], ["Hf", 0.1849, 0.3071, 0.6843], ["Hf", 0.7828, 0.8397, 0.1614], ["O", 0.8184, 0.0812, 0.9623], ["Si", 0.098, 0.1617, 0.0694], ["N", 0.3207, 0.4291, 0.6671], ["N", 0.4538, 0.5586, 0.7975], ["N", 0.4167, 0.6069, 0.5503], ["Si", 0.5143, 0.9291, 0.792], ["Hf", 0.3654, 0.7979, 0.5837], ["O", 0.1131, 0.921, 0.2924], ["O", 0.6033, 0.7109, 0.4693], ["Hf", 0.2041, 0.7953, 0.2274], ["Hf", 0.1347, 0.9695, 0.7104], ["Si", 0.2161, 0.8459, 0.9741], ["Si", 0.4731, 0.7915, 0.0203], ["O", 0.3147, 0.414, 0.9738], ["Hf", 0.5929, 0.685, 0.8279], ["N", 0.7432, 0.7899, 0.7941], ["O", 0.8666, 0.3019, 0.7927], ["Si", 0.9182, 0.216, 0.2637], ["Si", 0.372, 0.2186, 0.489], ["Hf", 0.6067, 0.1095, 0.6232], ["O", 0.5116, 0.6573, 0.9965], ["Hf", 0.7225, 0.9285, 0.9131], ["O", 0.0008, 0.1226, 0.3329], ["O", 0.3882, 0.1126, 0.0385], ["O", 0.9557, 0.5874, 0.9917], ["O", 0.1289, 0.7735, 0.0578], ["N", 0.4975, 0.8213, 0.6924], ["O", 0.0437, 0.0494, 0.0023], ["N", 0.55, 0.8548, 0.9148], ["N", 0.6446, 0.9951, 0.7579], ["O", 0.539, 0.0787, 0.3348], ["N", 0.9051, 0.9722, 0.177], ["N", 0.2861, 0.9446, 0.6324], ["O", 0.5869, 0.1426, 0.9401], ["O", 0.8022, 0.3797, 0.9882], ["Si", 0.6477, 0.5576, 0.2264], ["N", 0.6056, 0.3866, 0.8968], ["O", 0.5907, 0.4641, 0.5606], ["Si", 0.3042, 0.0519, 0.1286], ["Si", 0.1869, 0.3681, 0.9535], ["O", 0.1693, 0.2324, 0.975], ["O", 0.3271, 0.4802, 0.3166], ["O", 0.1886, 0.6105, 0.9177], ["Si", 0.8502, 0.4457, 0.3712], ["O", 0.4779, 0.8224, 0.152], ["O", 0.9118, 0.9218, 0.3965], ["O", 0.6761, 0.202, 0.4898], ["O", 0.6774, 0.8858, 0.3015], ["O", 0.8384, 0.7876, 0.5633], ["N", 0.1194, 0.3983, 0.827], ["O", 0.6429, 0.4912, 0.1049], ["O", 0.4357, 0.89, 0.4231], ["Hf", 0.6859, 0.8326, 0.6237], ["Hf", 0.354, 0.5784, 0.962], ["O", 0.0166, 0.9287, 0.5974], ["N", 0.9639, 0.201, 0.1218], ["Si", 0.369, 0.5944, 0.2505], ["N", 0.4134, 0.0333, 0.814], ["Hf", 0.6995, 0.0457, 0.372], ["O", 0.341, 0.779, 0.9601], ["Hf", 0.8726, 0.6943, 0.8657], ["Hf", 0.2925, 0.4683, 0.4789], ["Si", 0.5639, 0.6036, 0.5532], ["Hf", 0.1122, 0.6109, 0.7649], ["N", 0.6733, 0.9784, 0.5273], ["O", 0.8448, 0.8103, 0.9955], ["O", 0.038, 0.7417, 0.4695], ["O", 0.8128, 0.3966, 0.5005], ["Hf", 0.6297, 0.3555, 0.4385], ["O", 0.6356, 0.2559, 0.7231], ["O", 0.3572, 0.9897, 0.2393], ["Si", 0.4192, 0.0161, 0.3603], ["Si", 0.9504, 0.8438, 0.5102], ["O", 0.9295, 0.3491, 0.3067]]}, "structure_after_r2scan": {"lattice_angstrom": [[11.545, 0.042, -0.097], [0.042, 11.539, 0.259], [-0.097, 0.259, 11.903]], "sites_fractional": [["Hf", 0.7131, 0.2442, 0.8796], ["O", 0.3275, 0.1161, 0.4086], ["O", 0.7896, 0.1686, 0.2835], ["O", 0.3998, 0.2494, 0.8444], ["N", 0.2513, 0.6779, 0.6853], ["O", 0.2504, 0.9315, 0.0808], ["Hf", 0.536, 0.7711, 0.3076], ["Hf", 0.9564, 0.4286, 0.9121], ["N", 0.0944, 0.6584, 0.2535], ["Si", 0.988, 0.983, 0.2962], ["N", 0.1954, 0.1325, 0.7151], ["O", 0.0388, 0.3594, 0.6148], ["Si", 0.4475, 0.1311, 0.9102], ["Si", 0.3567, 0.5723, 0.6866], ["O", 0.1022, 0.4222, 0.045], ["O", 0.7221, 0.5847, 0.9121], ["O", 0.6772, 0.9352, 0.0742], ["Si", 0.9151, 0.0712, 0.0658], ["O", 0.4528, 0.3202, 0.4444], ["O", 0.6388, 0.648, 0.6647], ["Si", 0.6896, 0.4627, 0.9819], ["Hf", 0.112, 0.5932, 0.0921], ["N", 0.718, 0.4601, 0.3182], ["O", 0.3424, 0.7199, 0.3063], ["Hf", 0.8902, 0.4079, 0.6595], ["Hf", 0.4908, 0.3724, 0.7697], ["O", 0.1516, 0.5462, 0.4633], ["N", 0.9287, 0.5365, 0.7691], ["O", 0.0182, 0.7519, 0.7931], ["N", 0.4261, 0.1465, 0.6079], ["O", 0.201, 0.1327, 0.1603], ["N", 0.5174, 0.5957, 0.2628], ["O", 0.2487, 0.2953, 0.5134], ["O", 0.9328, 0.5534, 0.3858], ["Si", 0.3299, 0.07, 0.6934], ["Si", 0.0555, 0.6226, 0.3886], ["O", 0.7125, 0.6827, 0.2122], ["N", 0.2958, 0.601, 0.1229], ["O", 0.1669, 0.9089, 0.8652], ["Hf", 0.1844, 0.3097, 0.6892], ["Hf", 0.7795, 0.841, 0.1605], ["O", 0.8187, 0.087, 0.9621], ["Si", 0.098, 0.1642, 0.0689], ["N", 0.3257, 0.4278, 0.6693], ["N", 0.4529, 0.5621, 0.7981], ["N", 0.4155, 0.613, 0.5543], ["Si", 0.5157, 0.9307, 0.7892], ["Hf", 0.3647, 0.803, 0.5864], ["O", 0.1121, 0.9157, 0.2936], ["O", 0.6026, 0.7108, 0.4638], ["Hf", 0.2021, 0.7969, 0.2229], ["Hf", 0.1262, 0.9644, 0.7093], ["Si", 0.2148, 0.8494, 0.9763], ["Si", 0.4759, 0.791, 0.0166], ["O", 0.3227, 0.4109, 0.9722], ["Hf", 0.5928, 0.6842, 0.8281], ["N", 0.7442, 0.7919, 0.7955], ["O", 0.8654, 0.3048, 0.7934], ["Si", 0.9196, 0.2143, 0.2616], ["Si", 0.3656, 0.2173, 0.4916], ["Hf", 0.6082, 0.1139, 0.6206], ["O", 0.5131, 0.6554, 0.9948], ["Hf", 0.7228, 0.9307, 0.9141], ["O", 0.0052, 0.1179, 0.3287], ["O", 0.3898, 0.1063, 0.0338], ["O", 0.9563, 0.5819, 0.9939], ["O", 0.1285, 0.7723, 0.0579], ["N", 0.4992, 0.8259, 0.6921], ["O", 0.0429, 0.0512, 0.0079], ["N", 0.5532, 0.8532, 0.9113], ["N", 0.6455, 0.9991, 0.7554], ["O", 0.5365, 0.0835, 0.3412], ["N", 0.9035, 0.9718, 0.1767], ["N", 0.2784, 0.9416, 0.638], ["O", 0.5863, 0.1344, 0.9331], ["O", 0.8031, 0.3729, 0.9874], ["Si", 0.6513, 0.5547, 0.2229], ["N", 0.6023, 0.3831, 0.9027], ["O", 0.5956, 0.4699, 0.5591], ["Si", 0.3073, 0.0501, 0.127], ["Si", 0.1924, 0.3692, 0.9519], ["O", 0.1671, 0.2319, 0.97], ["O", 0.3263, 0.4813, 0.3211], ["O", 0.1889, 0.6153, 0.9206], ["Si", 0.8546, 0.4399, 0.3729], ["O", 0.4825, 0.821, 0.1443], ["O", 0.9062, 0.9202, 0.3936], ["O", 0.676, 0.2091, 0.4896], ["O", 0.6722, 0.888, 0.2973], ["O", 0.8374, 0.781, 0.5624], ["N", 0.1251, 0.408, 0.8274], ["O", 0.6494, 0.4882, 0.1056], ["O", 0.4277, 0.8914, 0.4271], ["Hf", 0.6903, 0.835, 0.6278], ["Hf", 0.3552, 0.5784, 0.9614], ["O", 0.016, 0.9221, 0.5898], ["N", 0.9641, 0.2032, 0.1217], ["Si", 0.3713, 0.5901, 0.2459], ["N", 0.4088, 0.0282, 0.8151], ["Hf", 0.6993, 0.0417, 0.3714], ["O", 0.3407, 0.7832, 0.9605], ["Hf", 0.8752, 0.6971, 0.8703], ["Hf", 0.3013, 0.4668, 0.4812], ["Si", 0.5645, 0.6089, 0.5551], ["Hf", 0.1121, 0.6132, 0.77], ["N", 0.6783, 0.9839, 0.5295], ["O", 0.8422, 0.8105, 0.9984], ["O", 0.0353, 0.7381, 0.4616], ["O", 0.8158, 0.3955, 0.5015], ["Hf", 0.6271, 0.3633, 0.4398], ["O", 0.63, 0.2616, 0.7243], ["O", 0.3615, 0.9905, 0.2402], ["Si", 0.4151, 0.0202, 0.362], ["Si", 0.9486, 0.8381, 0.506], ["O", 0.9329, 0.3442, 0.3093]]}, "run_times": ["r²SCAN and HSE06 on the channel's crystal in our DFT code (4 atoms): 11 s on 16 vCPUs (Intel Xeon).", "melt, quench and vibrations of the glass with PET-MAD, 6 runs (115 atoms): 854 to 1,051 s each on 4 vCPUs (Intel Xeon).", "r²SCAN relaxation of the glass in our DFT code, 6 runs (115 atoms): 236 to 653 s each on 16 vCPUs (AMD EPYC, Intel Xeon).", "levels of the glass in our DFT code, once with HSE06 and twice with dielectric-dependent PBE0, 6 runs (115 atoms): 371 to 862 s each on 16 vCPUs (AMD EPYC, Intel Xeon).", "melt and quench of the insulator on the channel with PET-MAD, 10 runs (291 atoms): 964 to 4,633 s each on 16 vCPUs (AMD EPYC, Intel Xeon).", "r²SCAN relaxation of the stack in our DFT code, 10 runs (381 atoms): 353 to 936 s each on 16 vCPUs (AMD EPYC, Intel Xeon)."]}